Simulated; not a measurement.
{"formula": "W5Si3", "space_group": "I4/mcm", "property": "lattice thermal conductivity", "of": {"temperature_K": 300}, "method": {"name": "the phonons' Boltzmann equation with three-phonon, four-phonon and isotope scattering but none by electrons, and wave-like tunnelling between branches, on forces from r²SCAN", "program": "The DFT code, phono3py 4.13 and FourPhonon 1.3, with our own scripts for the force constants", "known_error": "In our test on six metals, against the lattice's part in published calculations that have the electrons' scattering, three came within 15% and three were about 2 to 4 times too high, and four carbides and nitrides that we checked for their high values were 4 to 9 times too high."}, "notes": ["The conductivity is a mean over directions, for the perfect lattice as it is at 0 K, whether or not that survives to this temperature.", "The force constants were fitted to the forces in 68 randomly displaced supercells, without the long-range forces of Born charges, which need a gap.", "In r²SCAN the crystal has no gap, or one of under 0.1 eV. Heat that electrons carry, which is most of a good metal's, is left out, and so is their scattering of phonons. In our test, InAs, InSb and black phosphorus, whose calculated gaps are under 0.1 eV, came within 13% of their measured conductivities. Cu, TiC and θ-TaN came within 15% of the lattice's part in published calculations that have that scattering, but W was 4 times as high. Al was about 2 to 3.5 times as high as published even without it. TiN, HfN, TaC and NbC, which were checked for their high values, were 4 to 9 times as high as published lattice parts.", "The strongest bonds set the cubic forces' share, which says little of a loosely held atom.", "The carriers' medians are weighted by the heat that each mode carries, and that of the free path needn't be the product of the other two. These medians follow whichever modes still carry the heat, so more scattering can raise them.", "Branches are counted from the lowest at each wavevector.", "The phonons' mesh has 450 wavevectors, and a listed mode's share of the heat is that of all its equivalent wavevectors together. The modes nearest Γ also stand for the longer waves that the mesh misses, so their shares, and those of the lowest frequencies, depend on the mesh.", "Tunnelling between branches is in the conductivity, and is left out of the shares of the heat and of the medians. Tunnelling isn't calculated again for any figure in grains, with one isotope or without four-phonon scattering.", "The grains' walls are taken to scatter every phonon.", "The heat capacity and the diffusivity too are the vibrations' alone.", "The supercells' electrons are smeared by 0.2 eV, which weakens any anomaly that comes from the Fermi surface.", "Wavevectors q are in the reciprocal axes of the conventional cell.", "The values leave out spin–orbit coupling."], "caution": "Some of these results are doubtful; see the notes after them.", "values": {"conductivity_W_per_m_K": 12, "conductivity_by_axis_W_per_m_K": {"a": 12, "b": 12, "c": 13}, "isotopically_pure_conductivity_W_per_m_K": 13, "conductivity_in_100_nm_grains_W_per_m_K": 7.0, "lattice_thermal_diffusivity_mm2_per_s": 4.7, "isochoric_heat_capacity_MJ_per_m3_K": 2.59, "heat_carriers": {"median_free_path_nm": 65, "median_speed_km_per_s": 2.8, "median_lifetime_ps": 26, "percent_of_heat_capacity_that_carries_half_the_heat": 1.4}, "frequency_below_which_heat_is_carried_cm-1": {"50%": 74, "90%": 169}, "percent_of_heat_by_frequency_cm-1": {"0 to 50": 22, "50 to 75": 28, "75 to 100": 27, "100 to 125": 6, "125 to 150": 5, "150 to 175": 3, "175 to 200": 3, "200 to 225": 2, "over 225": 5}, "percent_of_heat_by_branch": {"1": 18, "2": 19, "3": 31, "4": 7, "5": 2, "6": 1, "7 to 48": 22}, "modes_that_carry_the_most_heat": [{"branch": 3, "at": "q = (1/5, 0, 1/9)", "equivalent_wavevectors": 8, "frequency_cm-1": 55, "speed_km_per_s": 5.0, "lifetime_ps": 49, "percent_of_heat": 5.3}, {"branch": 3, "at": "q = (1/5, 0, 0)", "equivalent_wavevectors": 4, "frequency_cm-1": 40, "speed_km_per_s": 5.6, "lifetime_ps": 69, "percent_of_heat": 5.2}, {"branch": 3, "at": "q = (1/5, 1/5, 1/9)", "equivalent_wavevectors": 8, "frequency_cm-1": 67, "speed_km_per_s": 4.9, "lifetime_ps": 44, "percent_of_heat": 3.8}, {"branch": 3, "at": "q = (2/5, 1/5, 0)", "equivalent_wavevectors": 8, "frequency_cm-1": 85, "speed_km_per_s": 4.4, "lifetime_ps": 57, "percent_of_heat": 3.6}, {"branch": 4, "at": "q = (2/5, 1/5, 1/9)", "equivalent_wavevectors": 16, "frequency_cm-1": 90, "speed_km_per_s": 3.7, "lifetime_ps": 35, "percent_of_heat": 3.1}, {"branch": 3, "at": "q = (2/5, 0, 1/9)", "equivalent_wavevectors": 8, "frequency_cm-1": 83, "speed_km_per_s": 4.4, "lifetime_ps": 41, "percent_of_heat": 2.6}, {"branch": 3, "at": "q = (2/5, 0, 0)", "equivalent_wavevectors": 4, "frequency_cm-1": 77, "speed_km_per_s": 4.8, "lifetime_ps": 65, "percent_of_heat": 2.5}, {"branch": 3, "at": "q = (1/5, 1/5, 0)", "equivalent_wavevectors": 4, "frequency_cm-1": 57, "speed_km_per_s": 5.4, "lifetime_ps": 39, "percent_of_heat": 2.3}], "heat_capacity_weighted_anharmonic_linewidth_percent_of_frequency": 0.65, "cubic_forces_at_classical_thermal_displacements_percent_of_harmonic": 11, "four_phonon_percent_of_heat_carrying_phonons_scattering": 5, "tunnelling_percent_of_conductivity": 3}, "structure": {"cell": {"a": 9.618, "c": 4.941}, "sites": [["W", "4b", 0, 0.5, 0.25], ["W", "16k", 0.0755, 0.2236, 0], ["Si", "4a", 0, 0, 0.25], ["Si", "8h", 0.1678, 0.6678, 0]], "relaxed_in": "r²SCAN", "starting_structure": "a calculated one from the Materials Project"}, "ground_state": {"method": "r²SCAN", "program": "dft", "energy_above_hull_meV_per_atom": 20, "magnetic_order": "none"}, "notes_on_the_results": {"notes": ["Its phonons live so long that scattering by electrons, which is left out, may well dominate. So the conductivity may be several times too high, and fall too fast with temperature.", "The conductivity would be 6% higher without four-phonon scattering, and 1% lower in the relaxation-time approximation.", "Our own correction for the longest sound waves, which phono3py's mesh samples poorly, gives 11% of the conductivity.", "A separate calculation of its harmonic spectrum, by frozen waves, found no imaginary mode at its own wavevectors."]}, "run_times": {"this_property": ["Drawing of randomly displaced supercells: 1 s on 4 vCPUs (Intel Xeon).", "r²SCAN single point, 72 runs: from 20 s (48 atoms, 3×3×3 k-mesh) to 2.6 min (80 atoms, 4×4×4 k-mesh) on 16 vCPUs, summing to 60 min.", "phono3py and FourPhonon, phonon Boltzmann transport with three-phonon scattering and randomly sampled four-phonon processes, after a fit of force constants to given forces (16 atoms, 450 three-phonon q-points): 2.3 min on 16 vCPUs (AMD EPYC).", "Together these used 17 vCPU-hours."]}}